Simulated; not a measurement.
{"formula": "MnMoO4", "space_group": "C2/m", "property": "relaxed structure and ground state", "method": {"name": "PBE+U (U = 3.9 eV on Mn and 4.38 eV on Mo)", "program": "dft", "in_general": "The crystal is relaxed with density functional theory in a plane-wave PAW code, using PBE+U, with spin. That is PBE, a GGA functional, with Dudarev's U of 2.4 eV on V, 2.8 eV on Cr, 3.9 eV on Mn, 3.5 eV on Fe, 3.32 eV on Co, 6.2 eV on Ni, 4.38 eV on Mo and 6.2 eV on W. DFT starts from a learned potential's guess (PET-MAD or PET-OMat) where that lies near the starting structure, and from the starting structure too where the guess goes far. A few collinear magnetic orders are tried wherever a moment survives, and the relaxation keeps the starting symmetry unless such an order, or an order of the orbitals, lowers it. All this is at 0 K, for perfectly ordered crystals, without zero-point energy, spin–orbit coupling or long-range dispersion forces. Each U acts on the metal's d orbitals, made orthogonal to its neighbours' orbitals. The values are those that Wang et al. use (2021, Sci. Rep. 11, 15496), but we refitted V's, Cr's and Fe's to measured enthalpies, since theirs act on other orbitals and are too strong on these. With a U the d electrons can settle in several states. So where a magnetic ion's electrons have a choice of orbitals, or a magnet has little or no gap, the DFT code searches for the lowest state within the cell. Where its orbitals have less symmetry than the crystal, the atoms are free to follow.", "caveats": ["The reference energies of O₂, F₂, Cl₂ and each metal with a U, and most values of U, were fitted to measured formation enthalpies, which may have included this crystal's."]}, "values": {"volume_Å3_per_atom": 15.1, "density_g_per_cm3": 3.94, "formation_energy_eV_per_atom": -2.088, "band_gap_eV": 3.01, "least_direct_gap_eV": 3.01, "magnetic_order": "antiferromagnetic", "net_spin_moment_μB_per_formula_unit": 0.0, "largest_atomic_spin_moment_μB": 4.21}, "structure": {"cell": {"a": 10.68, "b": 9.712, "c": 7.256, "beta": 105.63}, "sites": [["Mn", "4g", 0, 0.1845, 0], ["Mn", "4i", 0.2063, 0, 0.3647], ["Mo", "4h", 0, 0.2523, 0.5], ["Mo", "4i", 0.2715, 0, 0.9075], ["O", "4i", 0.1434, 0, 0.0364], ["O", "4i", 0.2045, 0, 0.6568], ["O", "8j", 0.0424, 0.1544, 0.3121], ["O", "8j", 0.1355, 0.35, 0.029], ["O", "8j", 0.1357, 0.3547, 0.6052]], "relaxed_in": "PBE+U (U = 3.9 eV on Mn and 4.38 eV on Mo)", "starting_structure": "a measured one from the Crystallography Open Database", "before_relaxation": {"space_group": "C2/m", "cell": {"a": 10.469, "b": 9.516, "c": 7.143, "beta": 106.28}, "sites": [["Mn", "4g", 0, 0.183, 0], ["Mn", "4i", 0.2047, 0, 0.3613], ["Mo", "4h", 0, 0.2516, 0.5], ["Mo", "4i", 0.2707, 0, 0.905], ["O", "4i", 0.1413, 0, 0.0365], ["O", "4i", 0.2029, 0, 0.6534], ["O", "8j", 0.0416, 0.1545, 0.3096], ["O", "8j", 0.1355, 0.3496, 0.0302], ["O", "8j", 0.1369, 0.3548, 0.6083]]}}, "measured": ["Measured at an unlisted temperature: a = 10.469 Å, b = 9.516 Å, c = 7.143 Å and β = 106.28° (Abrahams and Reddy, Journal of Chemical Physics 43, 2533, 1965; COD 1527061). The relaxed volume is 6.1% larger. In the measured cell, the relaxed fractional coordinates put every atom within 0.03 Å of its measured place."], "notes_on_the_results": {"notes": ["Relaxed MnMoO₄: space group C2/m, 24 atoms in the primitive cell, 15.10 Å³ per atom, 3.94 g/cm³", "Neighbours: Mn1 and Mn2 have 6 O at 2.13 to 2.33 Å [MnO₆ octahedron, angles 79 to 99°]. Mo1 and Mo2 have 4 O at 1.75 to 1.85 Å [MoO₄ tetrahedron, angles 106 to 117°]. O1 has 1 Mo at 1.85 Å and 3 Mn (1 at 2.29 and 2 at 2.33 Å). O2, O4 and O5 have 1 Mo at 1.75 to 1.77 Å and 1 Mn at 2.13 to 2.17 Å (Mo–O–Mn 157 to 166°). O3 has 1 Mo at 1.82 Å and 2 Mn at 2.21 and 2.26 Å. The shortest Mn–Mn distance is 3.45 Å and Mn–Mo 3.57 Å.", "Formation energy: −2.088 eV per atom, from Mn's fitted energy, Mo's fitted energy and O₂'s fitted energy.", "Magnetism: antiferromagnetic, with no net moment. Spins are parallel out to 5.23 Å, and opposed in all of the Mn2–Mn2 pairs at 5.29 Å and in all of the Mn1–Mn1 pairs at 5.49 Å. The moments within atomic spheres, whose radii are about 0.4 of each atom's shortest bond and so grow with it, are Mn1 ±4.21, Mn2 ±4.20 μB.", "This is the lowest state found from 22 collinear starts. On the structure relaxed from parallel spins, rougher runs with fewer k-points give the states these energies in meV per Mn, by the share of pairs that are opposed: this order (none of Mn1–Mn2 at 3.45 Å, none of Mn2–Mn2 at 5.23 Å and all at 5.29 Å), −1.9; none of Mn1–Mn2 at 3.45 Å, half of Mn2–Mn2 at 5.23 Å and all at 5.29 Å, −1.6; none of Mn1–Mn2 at 3.45 Å, all of Mn2–Mn2 at 5.23 Å and none at 5.29 Å, −1.5; all of Mn1–Mn2 at 3.45 Å, all of Mn2–Mn2 at 5.23 Å and none at 5.29 Å, −1.2; parallel, 0. With the full k-points, and relaxed only where that promised a gain, this state lies 1.9 meV per Mn below parallel spins. Relaxing this order promised next to no gain, so its structure is the one to which the parallel start relaxed. The list leaves out further states, from −1.4 up.", "Occupations of the d shells' natural orbitals, out of 1 for each spin, with U = 3.9 eV on Mn and 4.38 eV on Mo: Mn1, majority 1.00, 0.99 × 3, 0.98 and minority 0.08 × 2, 0.02 × 3; Mn2, majority 1.00, 0.99 × 2, 0.98 × 2 and minority 0.08 × 2, 0.02 × 3; Mo1, 0.42, 0.41, 0.39 × 2, 0.38 in both spins; Mo2, majority 0.42 × 2, 0.40 × 2, 0.39 and minority 0.41 × 2, 0.39 × 2, 0.38.", "Band gap (PBE+U): 3.01 eV, direct. That is in the zone of the magnetic cell, which is twice as large as the crystal's primitive cell and folds its bands."]}, "run_times": {"this_calculation": ["The learned potential PET-OMat, first guess at the structure, which DFT may not use (24 atoms): 8 s on 4 vCPUs (AMD EPYC).", "PBE+U single point, 12 runs (spin-polarised): from 21 s (24 atoms, 24 k-points, light settings) to 48 s (48 atoms, 9 k-points, light settings) on 4 vCPUs (Intel Xeon), summing to 6.6 min.", "PBE+U single point, 19 runs (spin-polarised): from 10 s (48 atoms, 12 k-points, light settings) to 43 s (24 atoms, 120 k-points) on 16 vCPUs, summing to 5.6 min.", "PBE+U relaxation (24 atoms, 32 k-points, spin-polarised, 6 steps): 16 s on 16 vCPUs (Intel Xeon).", "PBE+U single point with band energies, 2 runs (48 atoms, 60 k-points, spin-polarised): 82 s (bands at 21 k-points) and 96 s (bands at 51 k-points) on 16 vCPUs (AMD EPYC).", "Together these used 2.8 vCPU-hours."]}}